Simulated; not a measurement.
{"formula": "V5W3O20", "space_group": "P-1", "property": "orbital make-up of the electronic states", "method": {"name": "r²SCAN+U (U = 1 eV on V and 3 eV on W), with Löwdin's projections of the states", "program": "our DFT code", "known_error": "In our tests on eleven compounds of Cr to Ni, VASP's U, which acts on other orbitals than our DFT code's, gave the d states 1 to 9 points more of the valence edge, in one made the lowest empty state another band's, and moved the d states' centre up by up to 0.4 eV and the anion's p down by up to 0.6 in the five where those were compared, while another choice of orbitals often changes a share by 10 to 60% of itself."}, "notes": ["Our DFT code projects the states on free atoms' orbitals, made orthogonal by Löwdin's method, and our own script averages over energy, so counts and shares are approximate.", "A shell's centre is the mean energy of the middle 80% of its filled states, over all its element's atoms, and its marks are the means around their 10% and 90% points. Its count includes its share of the bonds, so a formally empty shell has one too.", "What a shell has below the lowest energy that is counted, as in the 2s bands of N, O and F, is left out, so its count can be short.", "Energies are from the valence-band top, and states are counted down to −12 eV. A shell may have gaps between its marks, so its centre is a mean and needn't be a level. Weight in a distant band can pull a mark far out, and the centre too.", "The U lowers the filled states of the shell that it acts on and raises the empty ones, so these figures depend on its size.", "The shares of the highest filled and the lowest empty state are means over any states that are degenerate with them. Those within 0.3 eV can differ, since a flatter band nearby can outweigh that state.", "The rest of the states lies in shells that aren't named, such as most elements' outer s, or in no orbital, as between the atoms. Most metals' empty p shells aren't projected on, so their neighbours' counts and shares take in part of that weight.", "These states are calculated without spin–orbit coupling, which would split W 5d.", "The remaining notes are on the crystal's structure and ground state.", "r²SCAN+U can choose the wrong magnetic order, or give one to a crystal that really has none.", "A U can give moments to a compound with one d electron that really has none, as it does the metal SrVO₃, and VO₂, whose ions really pair."], "caution": "The crystal's structure or ground state is in some doubt; see the notes after the results.", "values": {"filled_shells": {"V 3d": {"electrons_per_atom": 2.9, "centre_eV": -4.04, "lower_mark_eV": -6.4, "upper_mark_eV": -0.4}, "W 5d": {"electrons_per_atom": 3.0, "centre_eV": -5.75, "lower_mark_eV": -7.3, "upper_mark_eV": -3.6}, "O 2p": {"electrons_per_atom": 4.8, "centre_eV": -4.05, "lower_mark_eV": -6.6, "upper_mark_eV": -2.1}}, "shares_within_0.3_eV_of_the_valence_band_top_percent": {"V 3d": 78, "O 2p": 16, "W 5d": 4, "the rest": 2}, "shares_within_0.3_eV_of_the_conduction_band_bottom_percent": {"V 3d": 76, "O 2p": 15, "W 5d": 8, "the rest": 2}, "shares_of_the_highest_filled_state_percent": {"V 3d": 73, "O 2p": 23, "W 5d": 2, "the rest": 2}, "shares_of_the_lowest_empty_state_percent": {"V 3d": 78, "O 2p": 14, "W 5d": 6, "the rest": 3}, "other_spins_edge_below_the_valence_band_top_eV": 1.28, "other_spins_edge_above_the_conduction_band_bottom_eV": 0.03, "top_and_bottom_have_opposite_spins": false}, "structure": {"cell": {"a": 7.424, "b": 7.872, "c": 12.699, "alpha": 90.66, "beta": 107.17, "gamma": 90.1}, "sites": [["V", "2i", 0.1715, 0.2026, 0.3428], ["V", "2i", 0.1717, 0.1973, 0.8451], ["V", "2i", 0.1741, 0.7077, 0.3483], ["V", "2i", 0.1787, 0.7047, 0.8389], ["V", "2i", 0.3216, 0.7917, 0.6405], ["W", "2i", 0.3173, 0.787, 0.1406], ["W", "2i", 0.3216, 0.2839, 0.6432], ["W", "2i", 0.3201, 0.2884, 0.145], ["O", "2i", 0.0885, 0.2547, 0.1811], ["O", "2i", 0.097, 0.7489, 0.1829], ["O", "2i", 0.0986, 0.2448, 0.6842], ["O", "2i", 0.1027, 0.7476, 0.687], ["O", "2i", 0.1764, 0.5032, 0.8454], ["O", "2i", 0.1717, 0.9993, 0.3469], ["O", "2i", 0.1747, 0.9951, 0.8531], ["O", "2i", 0.1773, 0.5042, 0.3522], ["O", "2i", 0.2377, 0.7478, 0.9952], ["O", "2i", 0.2402, 0.2576, -0.0006], ["O", "2i", 0.2502, 0.2501, 0.4994], ["O", "2i", 0.2533, 0.7577, 0.505], ["O", "2i", 0.3175, 0.0092, 0.143], ["O", "2i", 0.3252, -0.0008, 0.6532], ["O", "2i", 0.3243, 0.5104, 0.1501], ["O", "2i", 0.3279, 0.5033, 0.6517], ["O", "2i", 0.413, 0.757, 0.3154], ["O", "2i", 0.4161, 0.7466, 0.8331], ["O", "2i", 0.4188, 0.247, 0.8229], ["O", "2i", 0.4151, 0.2466, 0.3113]], "relaxed_in": "r²SCAN+U (U = 1 eV on V and 3 eV on W)", "starting_structure": "a calculated one from the Materials Project"}, "ground_state": {"method": "r²SCAN+U", "program": "our DFT code", "energy_above_hull_meV_per_atom": 25, "magnetic_order": "ferromagnetic", "kind_of_order_is_decided_in_this_method": false}, "notes_on_the_results": {"notes": ["The remaining notes are on the crystal's structure and ground state.", "The magnetic order is undecided, since the lowest states are too close to rank with confidence.", "The gap depends on the order: in r²SCAN+U and on the same k-points, another state, with opposed spins and no net moment, has a gap that is 0.10 eV wider.", "The electrons with a U may settle in several states, and this is the lowest that a search found in this cell."]}, "run_times": {"this_property": ["Our DFT code, r²SCAN+U single point with density of states (56 atoms, 48 k-points, 280-point k-mesh for the density of states, spin-polarised): 19 min on 16 vCPUs (Intel Xeon)."]}}